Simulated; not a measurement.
{"formula": "La3Mg2Sb3O14", "space_group": "R-3m", "property": "elastic stiffness", "method": {"name": "r²SCAN, from the stresses under strains of about 1% with the atoms relaxed, at 0 K", "program": "dft", "known_error": "In our tests of r²SCAN on semiconductors and insulators without moments, the bulk modulus was typically 6% from the measured one (167 crystals), and the shear modulus 4%, mostly too high (57)."}, "notes": ["The constants are the independent ones, in Voigt's notation, with x along a and y in the plane of a and b.", "The first three moduli are a polycrystal's, as Hill's means of Reuss's and Voigt's bounds, and they give the sound speeds and the Debye temperature. The hydrostatic bulk modulus is a single crystal's, in the limit of zero pressure. The minimum conductivity is Cahill's estimate of what vibrations alone would carry in the same solid fully disordered, at high temperature, and isn't the crystal's.", "An elastically stable crystal can still have unstable vibrations.", "The values leave out spin–orbit coupling.", "The remaining notes are on the crystal's structure and ground state.", "The gap in r²SCAN is typically 20 to 30% too narrow, by our tests."], "caution": "The crystal's structure or ground state is in some doubt; see the notes after the results.", "values": {"bulk_modulus_GPa": 160, "shear_modulus_GPa": 89.5, "young_modulus_GPa": 226, "poisson_ratio": 0.26, "elastically_stable": true, "elastic_constants_GPa": {"C11": 270, "C12": 95.1, "C13": 103, "C33": 304, "C44": 90.0, "C14": 5.8}, "density_g_per_cm3": 6.08, "hydrostatic_bulk_modulus_GPa": 160, "bulk_modulus_bounds_GPa": [160, 161], "shear_modulus_bounds_GPa": [89.3, 89.7], "universal_anisotropy_index": 0.03, "bulk_over_shear_modulus": 1.79, "young_moduli_along_x_y_z_GPa": [219, 219, 246], "linear_compressibilities_along_x_y_z_per_TPa": [2.24, 2.24, 1.77], "longitudinal_sound_speed_km_per_s": 6.78, "transverse_sound_speed_km_per_s": 3.84, "mean_sound_speed_km_per_s": 4.27, "debye_temperature_K": 539, "minimum_lattice_thermal_conductivity_W_per_m_K": 1.4}, "structure": {"cell": {"a": 7.497, "c": 17.744}, "sites": [["La", "9d", 0.5, 0, 0.5], ["Mg", "3a", 0, 0, 0], ["Mg", "3b", 0, 0, 0.5], ["Sb", "9e", 0.5, 0, 0], ["O", "6c", 0, 0, 0.111], ["O", "18h", 0.1327, 0.8673, 0.687], ["O", "18h", 0.1422, 0.8578, 0.4413]], "relaxed_in": "r²SCAN", "starting_structure": "a calculated one from the Open Quantum Materials Database"}, "ground_state": {"method": "r²SCAN", "program": "dft", "energy_above_hull_meV_per_atom": 7, "magnetic_order": "none"}, "notes_on_the_results": {"notes": ["The remaining notes are on the crystal's structure and ground state.", "The crystal lies 7 meV per atom above another structure of this formula, one from our own calculations in space group Cm."]}, "run_times": {"this_property": ["r²SCAN relaxation in a fixed cell for the elastic constants, 5 runs (22 atoms, 4×4×4 k-mesh): from 9 s (2 steps) to 20 s (3 steps) on 16 vCPUs (AMD EPYC), summing to 79 s."]}}